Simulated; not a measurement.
{"formula": "LaNi2Si2", "space_group": "I4/mmm", "property": "phonon spectrum", "method": {"name": "harmonic phonons by finite displacements in r²SCAN", "program": "The DFT code for the forces and phonopy 4.13 for the interpolation, with our own scripts for the force constants and sums", "known_error": "In our tests on crystals that r²SCAN makes metals without moments, the entropy at 298 K was typically 2% from the measured one and at worst 13% too low (13 crystals), the highest optical frequency at Γ, without any longitudinal shift, typically 4% and at worst 14% (14), and the zone's boundary wasn't tested."}, "notes": ["The force constants are from frozen waves at 10 distinct wavevectors, on a superlattice that is at least 11 Å across.", "The electrons are smeared by 0.15 eV, which weakens any anomaly that comes from the Fermi surface.", "The sums over the modes are given whether or not the crystal survives to each temperature, and leave out anharmonicity, thermal expansion and the electrons' part.", "The k-points can move a metal's low modes far: in our tests a denser mesh raised one by half in one metal, and made a large imaginary one real in another.", "An instability that the Fermi surface causes between the calculated wavevectors could be missed, as could a weak one to a uniform strain.", "The Debye temperature is that of a Debye spectrum with the same mean frequency, and can lie far from the usual one, which rests on the sound waves.", "The dispersion's lines are in the reciprocal axes of the conventional cell, and run from Γ up to the wave that doubles the primitive cell. A point with * is interpolated, which is least sure for the lowest branches, and can make a real mode imaginary.", "Wavevectors q are in the reciprocal axes of the conventional cell."], "values": {"has_imaginary_modes": false, "highest_frequency_cm-1": 337, "optical_frequencies_at_gamma_cm-1": [96, 96, 149, 149, 161, 176, 286, 302, 320, 320, 336, 336], "frequencies_at_zone_boundary_cm-1": {"q = (1/2, 0, 1/2)": [64, 76, 104, 106, 120, 129, 156, 162, 174, 280, 283, 310, 320, 323, 332], "q = (0, 0, 1)": [85, 85, 112, 112, 115, 122, 122, 151, 178, 273, 276, 326, 326, 326, 326], "q = (1/2, 1/2, 0)": [105, 117, 118, 144, 150, 150, 162, 178, 178, 253, 278, 315, 316, 321, 323]}, "dispersion_cm-1": {"(ζ, 0, 0)": {"ζ = 0": [0, 0, 0, 96, 96, 149, 149, 161, 176, 286, 302, 320, 320, 336, 336], "ζ = 1/4*": [46, 66, 89, 108, 121, 135, 139, 155, 176, 281, 293, 311, 318, 335, 336], "ζ = 1/2": [60, 80, 105, 106, 124, 129, 154, 166, 172, 275, 284, 311, 318, 324, 332], "ζ = 3/4*": [74, 96, 98, 104, 111, 119, 144, 166, 177, 273, 281, 319, 323, 325, 328], "ζ = 1": [85, 85, 112, 112, 115, 122, 122, 151, 178, 273, 276, 326, 326, 326, 326]}, "(ζ, ζ, 0)": {"ζ = 0": [0, 0, 0, 96, 96, 149, 149, 161, 176, 286, 302, 320, 320, 336, 336], "ζ = 1/8*": [48, 49, 71, 95, 112, 138, 149, 157, 177, 282, 297, 316, 319, 335, 337], "ζ = 1/4": [89, 93, 109, 113, 127, 134, 148, 154, 179, 271, 286, 310, 317, 332, 336], "ζ = 3/8*": [112, 112, 118, 130, 146, 148, 155, 163, 179, 258, 279, 312, 316, 326, 328], "ζ = 1/2": [105, 117, 118, 144, 150, 150, 162, 178, 178, 253, 278, 315, 316, 321, 323]}, "(0, 0, ζ)": {"ζ = 0": [0, 0, 0, 96, 96, 149, 149, 161, 176, 286, 302, 320, 320, 336, 336], "ζ = 1/4*": [30, 30, 41, 98, 98, 147, 147, 160, 176, 281, 299, 320, 320, 335, 335], "ζ = 1/2": [57, 57, 78, 101, 101, 141, 141, 156, 177, 272, 292, 322, 322, 332, 332], "ζ = 3/4*": [78, 78, 104, 104, 105, 131, 131, 153, 178, 270, 283, 324, 324, 329, 329], "ζ = 1": [85, 85, 112, 112, 115, 122, 122, 151, 178, 273, 276, 326, 326, 326, 326]}}, "density_of_states": {"bin_width_cm-1": 20, "percent_of_modes": [0, 0, 1, 4, 8, 13, 12, 11, 11, 0, 0, 0, 1, 7, 5, 11, 16]}, "mean_frequency_cm-1": 199, "mean_frequency_by_element_cm-1": {"La": 121, "Ni": 157, "Si": 280}, "debye_temperature_of_the_mean_frequency_K": 381, "widest_gap_cm-1": 73, "branch_groups": [{"branches": 9, "range_cm-1": [0, 180], "kinetic_energy_percent": {"Ni": 57, "La": 33}}, {"branches": 6, "range_cm-1": [253, 337], "kinetic_energy_percent": {"Si": 85, "Ni": 14}}], "zero_point_energy_meV_per_atom": 37.0, "vibrational_free_energy_meV_per_atom": {"50 K": 37, "100 K": 34, "200 K": 17, "298 K": -9, "600 K": -132, "1000 K": -354}, "vibrational_entropy_J_per_K_mol_atoms": {"50 K": 2.5, "100 K": 9.3, "200 K": 21.4, "298 K": 30.2, "600 K": 46.8, "1000 K": 59.3}, "isochoric_heat_capacity_J_per_K_mol_atoms": {"50 K": 6.0, "100 K": 13.8, "200 K": 20.7, "298 K": 22.8, "600 K": 24.4, "1000 K": 24.7}, "isochoric_specific_heat_at_298_K_J_per_g_K": 0.365, "mean_on_site_force_constant_N_per_m": {"La": 130, "Ni": 101, "Si": 138}, "rms_displacement_along_one_axis_at_298_K_Å": {"La": 0.07, "Ni": 0.092, "Si": 0.083}, "rms_displacement_along_one_axis_at_0_K_Å": {"La": 0.033, "Ni": 0.047, "Si": 0.05}, "rms_displacement_by_axis_at_298_K_Å": {"La": {"c": 0.074, "perpendicular to c": 0.068}, "Ni": {"c": 0.077, "perpendicular to c": 0.099}, "Si": {"c": 0.087, "perpendicular to c": 0.08}}}, "structure": {"cell": {"a": 4.097, "c": 9.703}, "sites": [["La", "2a", 0, 0, 0], ["Ni", "4d", 0, 0.5, 0.25], ["Si", "4e", 0, 0, 0.3647]], "relaxed_in": "r²SCAN", "starting_structure": "a calculated one from the Materials Project"}, "ground_state": {"method": "r²SCAN", "program": "dft", "energy_above_hull_meV_per_atom": 0, "magnetic_order": "none"}, "notes_on_the_results": {"notes": ["The zone's boundary is listed only where a wave doubles the cell. The softest mode there has 82% of its kinetic energy on Ni and 18% on Si, and moves the atoms mostly perpendicular to c. Ni moves furthest."]}, "run_times": {"this_property": ["r²SCAN single point (5 atoms, 1,152 k-points): 16 s on 4 vCPUs (AMD EPYC).", "r²SCAN single point, 35 runs: from 13 s (5 atoms, 1,152 k-points) to 92 s (20 atoms, 288 k-points) on 16 vCPUs (AMD EPYC), summing to 26 min.", "phonopy, phonon spectrum and thermal properties from given force constants (5 atoms): 2 s on 4 vCPUs (AMD EPYC).", "phonopy, phonon density of states from given force constants (5 atoms): 2 s on 4 vCPUs (AMD EPYC).", "phonopy, phonon dispersion from given force constants (5 atoms): 1 s on 4 vCPUs (AMD EPYC).", "Together these used 7.0 vCPU-hours."]}}